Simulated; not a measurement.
{"step": "Zr(cyclo[C(CH3)CHCCHCH])(MeCp)* → Zr(MeCp)* + cyclo[C(CH3)CHCCHCH]*", "abbreviations": {"MeCp": "methylcyclopentadienyl, C6H7"}, "face": "D0₂₃-ZrAl₃(110)", "about": "Part of a network of reactions for the thermal atomic layer deposition of ZrAl3 on itself. The slab was cut from the crystal at rev-vdW-DF2's lattice (a = 4.007, c = 17.296 Å), and is 8.6 Å thick, with its lowest 57% of atoms held and Al outermost. In rev-vdW-DF2 it had the lowest surface energy of 26 endings of 5 low-index faces that aren't polar, each in its smallest cell, at chemical potentials midway between those of the film's equilibria with its two neighbouring solids. In rev-vdW-DF2's tests of this slab with Cl, CO and an adatom, a finer k-mesh than the energies' moved an energy of adsorption by up to 0.03 eV (1.9%), a wider cell (where the site was the same) by 0.01 eV (0.7%), and more held layers by 0.05 eV (3.6%), where the percentages are of those energies' mean size. The film is taken to be this form of the crystal, though it may grow in another, or be amorphous.", "method": "Plane-wave PAW DFT in our DFT code. rev-vdW-DF2 made the structures and vibrations, from starts that learned potentials proposed, and r²SCAN+rVV10, optB88-vdW and RPBE are single points on those structures. optB88-vdW is close kin to rev-vdW-DF2, so their agreement shows little, and RPBE has no dispersion, so it binds large fragments too weakly. A star marks what is adsorbed. Each fragment is alone in its cell on a clean face, where a film that grows is crowded and rough. Energies are electronic, with no zero-point energy unless they say so. The slab is Al110Zr30, with its lowest 80 atoms held, in a cell of 2.45 nm² by 27.5 Å, with a dipole correction. Its k-mesh is 2×2 shifted for structures and 2×2 shifted for energies, which are extrapolated from a Gaussian smearing of 0.2 eV. Each energy had a search for lower electronic states. rev-vdW-DF2's also tested for a magnet, and the other methods have spin only where it found one. Wavenumbers are with the slab held still, so by the reduced mass the stretch of a bond to one of its atoms is too low, by up to about half where that atom is much the lighter. Reactants and products are each at their lowest found, and apart, from runs that aren't among those timed here. Atoms count as bonded within 1.22 times the sum of their covalent radii plus 0.1 Å, and hollows of different stacking aren't told apart.", "search": "The learned potential PET-MAD began 32 scans, and refined the lowest. Another learned potential climbed from 32 copies of the lowest tops. DFT tried 3 of the lowest paths, and a lower one may exist. Moves between sites and conformers are taken to be faster than the step. One calculator jumped between all these structures, which is the likely cause of any warning on its trajectory's energy.", "known_errors": ["Against 15 barriers of small molecules on Ru, Rh, Ir and NiAl, derived from measurements (three are those of functionals that match molecular beams, one of them RPBE), the mean absolute error was 0.41 eV (46% of the mean size) in rev-vdW-DF2, 0.50 (55%) in r²SCAN+rVV10, 0.35 (39%) in optB88-vdW and 0.16 (18%) in RPBE. On average rev-vdW-DF2 put the 7 from the gas 0.56 eV (77%) too low, the 5 splittings on the surface 0.29 eV (31%) too low and the 3 recombinations 0.28 eV (22%) too high. In rev-vdW-DF2, 29 differences between them of over 0.2 eV (0.87 on average) were 58% off, and 86% had the right sign. So rev-vdW-DF2 missed our pass mark (0.2 eV and 25%, with differences under 50% off and 85% right in sign). RPBE met it. Trends between faces are barely tested. No measured case had a halogen, a precursor or a large ligand, or was on Mo or a silicide.", "In all 26 whole reactions that were checked against tabulated enthalpies (of metal halides, carbonyls and RuO₄), all four methods put the way from the gaseous precursor to the film too far uphill, by a mean 1.6 to 1.9 eV a molecule (47% to 57% of the mean size). Their spread doesn't show this error, and how it's shared among the steps is unknown.", "A random 162 steps were searched again on PET-MAD alone, about three times as hard and from another seed. In rev-vdW-DF2 its top was over 0.1 eV lower (about 14% of a typical barrier) in 24, and that much higher in 11. Only 10 of the lower ones were converged saddles that lead to the products, and those were at most 0.5 eV lower.", "As a test of the program alone, VASP made r²SCAN+rVV10 single points on the same structures for 1099 steps of smaller fragments without spin. Its barriers differed from our DFT code's by a mean 0.004 eV (0.6% of their mean size), and by at most 0.03."], "outcome": "The top is a saddle that was converged on DFT's forces, with a negative curvature along its mode. DFT relaxations from its two sides gave the structures before and after it. Those could stop at 0.05 eV/Å, so either may be a shelf and no true minimum. It's the highest point of a path of several stages, not all of which DFT followed.", "top_above_the_reactants_eV": {"r²SCAN+rVV10": 1.28, "optB88-vdW": 1.09, "RPBE": 0.9}, "reaction_energy_eV": {"rev-vdW-DF2": 0.24, "r²SCAN+rVV10": 0.3, "optB88-vdW": 0.19, "RPBE": -0.12, "range": "0.42 eV, 198% of their mean size (0.11 eV without RPBE)", "signs": "differ, but only by RPBE's"}, "rates": {"about": "By transition-state theory, at kT/h over the highest in free energy of the top and the two sides, with no tunnelling, diffusion or count of equivalent paths. Where two fragments meet, a constant is per site, and is to be multiplied by both coverages. The adsorbate's atoms vibrate harmonically on a rigid slab, with imaginary modes and those under 50 cm⁻¹ raised to that, which understates the entropy of what is loosely bound.", "°C": [200, 300, 400], "forward": {"rev-vdW-DF2_zero_point_change_to_the_top_eV": -0.02, "rev-vdW-DF2_prefactor_over_the_top_at_300_°C_per_s": "1.7e+13", "log10_rate_constant_per_s": {"rev-vdW-DF2": [1.1, 3.3, 4.8], "r²SCAN+rVV10": [-0.3, 2.1, 3.8], "optB88-vdW": [1.8, 3.8, 5.2], "RPBE": [3.8, 5.5, 6.6], "range": [4.1, 3.4, 2.8], "range_without_RPBE": [2.1, 1.7, 1.4]}}, "backward": {"rev-vdW-DF2_zero_point_change_to_the_top_eV": -0.01, "rev-vdW-DF2_prefactor_over_the_top_at_300_°C_per_s": "3.4e+12", "log10_rate_constant_per_s": {"rev-vdW-DF2": [2.9, 4.6, 5.8], "r²SCAN+rVV10": [2.2, 4.0, 5.3], "optB88-vdW": [3.1, 4.8, 5.9], "RPBE": [1.9, 3.7, 5.0], "range": [1.2, 1.1, 0.9], "range_without_RPBE": [0.9, 0.8, 0.6]}}}, "in_rev-vdW-DF2": {"apart": {"Zr(cyclo[C(CH3)CHCCHCH])(MeCp)*": "Zr to 5 Al; C to 1 Al (×4)", "Zr(MeCp)*": "Zr to 5 Al", "cyclo[C(CH3)CHCCHCH]*": "C to 1 Al; C to 2 Al"}, "along_the_path": {"before": {"eV_against_the_top_on_the_structures_mesh": -0.64, "parting_Zr1–C22_Å": 2.74, "bonded": "Zr to 4 Al and 1 Zr; C to 2 Al"}, "top": {"eV_against_the_top_on_the_structures_mesh": 0.0, "parting_Zr1–C22_Å": 3.65, "bonded": "Zr to 4 Al and 1 Zr; C to 1 Al; C to 2 Al"}, "after": {"eV_against_the_top_on_the_structures_mesh": -0.02, "parting_Zr1–C22_Å": 3.95, "bonded": "Zr to 4 Al and 1 Zr; C to 1 Al; C to 2 Al"}}, "at_the_top": {"bonds_to_the_slab_Å": {"Zr1–Al(s)": [2.9, 2.91, 3.02, 3.03], "Zr1–Zr(s)": [2.98], "C20–Al(s)": [2.29], "C22–Al(s)": [2.0, 2.12]}, "own_bonds_Å": {"Zr1–C6": 2.52, "C2–C6": 1.5, "Zr1–C7": 2.5, "C6–C7": 1.43, "Zr1–C9": 2.49, "C7–C9": 1.43, "Zr1–C11": 2.48, "C9–C11": 1.43, "Zr1–C13": 2.49, "C6–C13": 1.42, "C11–C13": 1.43, "C15–C19": 1.5, "C19–C20": 1.41, "C20–C22": 1.48, "C22–C23": 1.44, "C19–C25": 1.42, "C23–C25": 1.4}, "bader_charge_e": -0.8, "bader_charges_e": {"Zr1": 1.22, "C2": 0.03, "C6": -0.12, "C7": -0.17, "C9": -0.17, "C11": -0.17, "C13": -0.17, "C15": 0.03, "C19": -0.04, "C20": -0.31, "C22": -1.09, "C23": -0.08, "C25": -0.07}, "work_function_eV": {"clean": 4.21, "with_it": 4.07}, "d_band_centre_of_the_bonded_atoms_when_clean_eV": 1.24, "largest_move_of_a_slab_atom_Å": 0.21, "wavenumbers_cm-1": "17 27 39 42 47 56 71 85 104 110 146 161 176 196 251 289 291 311 321 341 359 591 593 600 606 619 626 724 751 769 774 824 830 848 853 860 921 939 963 965 1008 1012 1014 1017 1030 1048 1053 1126 1202 1219 1223 1252 1319 1338 1357 1362 1368 1384 1395 1429 1431 1445 1446 1473 1480 2928 2928 2971 2983 3007 3012 3078 3085 3105 3106 3117 3138 3153", "structure_Å": "Zr1 0.00 0.00 1.36; C2 0.89 2.35 3.90; H3 0.85 2.59 4.97; H4 0.45 3.20 3.35; H5 1.94 2.26 3.61; C6 0.13 1.08 3.63; C7 -1.25 0.96 3.29; H8 -1.93 1.80 3.13; C9 -1.58 -0.42 3.23; H10 -2.58 -0.83 3.05; C11 -0.41 -1.17 3.51; H12 -0.33 -2.25 3.57; C13 0.65 -0.24 3.74; H14 1.69 -0.49 3.96; C15 5.12 -1.73 4.04; H16 4.72 -1.67 5.06; H17 4.81 -2.69 3.61; H18 6.22 -1.74 4.13; C19 4.65 -0.59 3.19; C20 3.80 -0.68 2.07; H21 3.26 -1.58 1.77; C22 3.59 0.67 1.51; C23 4.39 1.53 2.34; H24 4.52 2.60 2.17; C25 5.00 0.78 3.35; H26 5.68 1.17 4.11; Zr(s) 0.19 0.24 -1.61; Al(s) 0.03 2.73 0.08; Al(s) 2.39 1.34 0.06; Al(s) 0.21 -2.50 -0.12; Al(s) -2.24 -1.00 -0.20; Al(s) 4.95 -0.23 0.15"}}, "notes": ["Whatever has over nine atoms other than H is in a wider cell than the rest. Each energy is taken against its own cell's clean slab."], "doubts": ["Some of these results are doubtful; see the notes after them."], "notes_on_the_results": {"doubts": ["Zr(cyclo[C(CH3)CHCCHCH])(MeCp)* has a ring that lies on the slab, and holds its Zr by only one carbon, so it's well on the way to splitting.", "On a rigid slab the saddle has no imaginary mode, so its lowest one is left out of the rates."]}, "run_times": ["a search for a fragment's poses with the learned potential PET-MAD (166 atoms): 2,091 s on 16 vCPUs (AMD EPYC).", "a search for a step's saddles with the learned potential PET-MAD (166 atoms): 3,535 s on 16 vCPUs (AMD EPYC).", "rev-vdW-DF2 search for a saddle and its ends in our DFT code, with the learned potential PET-MAD choosing the steps, 2 runs (166 atoms): 1,738 to 10,739 s each on 16 vCPUs (AMD EPYC).", "rev-vdW-DF2 relaxation of a slab in our DFT code (140 atoms): 65 s on 16 vCPUs (AMD EPYC).", "rev-vdW-DF2 single point on a slab in our DFT code, with a search for lower electronic states, 3 runs (140 to 166 atoms): 54 to 525 s each on 16 vCPUs (AMD EPYC).", "r²SCAN+rVV10 single point on a slab in our DFT code, with a search for lower electronic states, 2 runs (140 to 166 atoms): 200 to 318 s each on 16 vCPUs (AMD EPYC, Intel Xeon).", "optB88-vdW single point on a slab in our DFT code, with a search for lower electronic states, 2 runs (140 to 166 atoms): 85 to 87 s each on 16 vCPUs (AMD EPYC, Intel Xeon).", "RPBE single point on a slab in our DFT code, with a search for lower electronic states, 2 runs (140 to 166 atoms): 33 to 135 s each on 16 vCPUs (AMD EPYC, Intel Xeon).", "searches for saddles and their ends with a learned potential, and not DFT (166 atoms): 16 s on one shared H100.", "rev-vdW-DF2 force constants of an adsorbate by finite differences in our DFT code, 5 runs (166 atoms): 938 to 4,824 s each on 16 vCPUs (AMD EPYC, Intel Xeon)."]}